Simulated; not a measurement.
{"formula": "Sr8P5Te", "space_group": "I-4", "property": "relaxed structure and formation energy", "method": {"name": "r²SCAN+rVV10", "program": "dft"}, "notes": ["A learned potential took the relaxation's first steps, and DFT finished it. No distortion of lower symmetry was looked for, except any that an order of spins or orbitals brings, so the crystal may be unstable against one.", "The values with spin–orbit coupling rest on a further run, with no atom moved. All the others leave it out.", "The hull is built from a list of measured and predicted phases of these elements, in the same method. Most of those were relaxed by a learned potential and then loosely by DFT, which in a few left the potential's cell as it was.", "The states at the Fermi level are averaged over about 0.1 eV.", "A label such as Sr1 counts that element's sites, in the structure's order.", "Our list of phases has no other structure of this formula, so none was compared."], "structure": {"cell": {"a": 9.361, "c": 9.281}, "sites": [["Sr", "8g", 0.0673, 0.3131, 0.9369], ["Sr", "8g", 0.0738, 0.1687, 0.3093], ["P", "2a", 0, 0, 0], ["P", "8g", 0.128, 0.2483, 0.623], ["Te", "2c", 0, 0.5, 0.25]], "relaxed_in": "r²SCAN+rVV10", "before_relaxation": {"source": "a guess, made by putting other elements into another crystal's structure, and relaxing or resizing it with learned potentials", "space_group": "I-4", "cell": {"a": 9.391, "c": 9.333}, "sites": [["Sr", "8g", 0.0658, 0.3105, 0.9346], ["Sr", "8g", 0.0729, 0.1686, 0.3113], ["P", "2a", 0, 0, 0], ["P", "8g", 0.1286, 0.2481, 0.6226], ["Te", "2c", 0, 0.5, 0.25]]}}, "values": {"formation_energy_eV_per_atom": -1.374, "energy_above_hull_meV_per_atom": 16, "cohesive_energy_eV_per_atom": 3.93, "band_gap_eV": 0.0, "states_at_fermi_level_per_eV_per_atom": 0.58, "unenhanced_sommerfeld_coefficient_mJ_per_K2_per_mol_of_atoms": 1.38, "density_g_per_cm3": 4.02, "volume_Å3_per_atom": 29.05, "magnetic_order": "none", "formation_energy_with_spin_orbit_eV_per_atom": -1.373, "band_gap_with_spin_orbit_eV": 0.0, "states_at_fermi_level_with_spin_orbit_per_eV_per_atom": 0.58, "dimensions_of_bonding": 3, "is_polar": false, "nearest_neighbours_Å": {"Sr–P": 3.03, "Sr–Te": 3.23}, "neighbours": {"Sr1": "5 P at 3.03 to 3.46 Å and 1 Te at 3.45 Å [SrP₅Te octahedron, uneven bonds, angles 78 to 108°]", "Sr2": "5 P at 3.05 to 3.37 Å and 1 Te at 3.23 Å [SrP₅Te octahedron, uneven bonds, angles 81 to 110°]", "P1": "8 Sr (4 at 3.05 and 4 at 3.35 Å)", "P2": "8 Sr at 3.03 to 3.46 Å", "Te": "8 Sr (4 at 3.23 and 4 at 3.45 Å)"}, "shortest_distances_of_other_pairs_Å": {"Sr–Sr": 3.45}, "lowest_mixture_of_other_formulas": [{"formula": "Sr3P2", "space_group": "I-42d", "share_of_atoms": 0.536, "formation_energy_eV_per_atom": -1.271, "structure_is_from": "the Materials Project"}, {"formula": "Sr5P4", "space_group": "Cmce", "share_of_atoms": 0.321, "formation_energy_eV_per_atom": -1.302, "structure_is_by_analogy": true}, {"formula": "SrTe", "space_group": "Fm-3m", "share_of_atoms": 0.143, "formation_energy_eV_per_atom": -2.04, "structure_is_from": "the Materials Project"}], "energy_above_that_mixture_meV_per_atom": 16}, "notes_on_the_results": {"notes": ["Through its 5 P and 1 Te, each Sr shares faces with 5 Sr, edges with 6 Sr, and corners with 15 Sr (Sr–P/Te–Sr 128 to 163°).", "The formation energy is relative to fcc Sr (ferromagnetic in r²SCAN+rVV10, unlike the real metal; the moments lower that metal by about 8 meV per Sr atom), black P (measured enthalpies usually start from red P or else from white P, which lies higher) and trigonal Te.", "The relaxed crystal is itself among the listed phases, one built by analogy with a form of Sr₈Sb₅Te.", "No moments survive from a start with parallel spins. The first, coarse run had moments, which died in the relaxation.", "Its Fermi level lies about 0.3 eV below a gap of about 2.0 eV, with 1 hole between them for every 14 atoms."], "on_the_method": {"known_error": "On compounds with a large volume per atom in our tests, it missed measured formation enthalpies by 0.06 eV per atom and volumes by 1.7% on average. Its competing phases and elements may have used any of our builds. Put on one zero, their energies agreed within 0.13 meV per atom in nine of ten, but about one magnetic run in fifty ended in another state."}}, "run_times": {"relaxation_and_ground_state": ["The learned potential PET-MAD, first guess at the structure, which DFT may not use (14 atoms): 9 s on 4 vCPUs (Intel Xeon).", "r²SCAN+rVV10 single point, 2 runs (14 atoms): 17 s (96 k-points, light settings) and 18 s (3×3×3 k-mesh, spin-polarised) on 4 vCPUs (AMD EPYC).", "r²SCAN+rVV10 single point, 2 runs (14 atoms): 11 s (96 k-points, spin-polarised, light settings) and 15 s (6×6×6 k-mesh) on 16 vCPUs (AMD EPYC).", "r²SCAN+rVV10 relaxation, 2 runs (14 atoms, 96 k-points, spin-polarised, 4 steps): 20 s each on 16 vCPUs (AMD EPYC).", "r²SCAN+rVV10 single point with band energies (14 atoms, 108 k-points, bands at 89 k-points): 21 s on 16 vCPUs (AMD EPYC).", "r²SCAN+rVV10 single point with density of states (14 atoms, 45 k-points, 360-point k-mesh for the density of states): 14 s on 16 vCPUs (AMD EPYC).", "r²SCAN+rVV10+SOC single point with density of states (14 atoms, 45 k-points, 360-point k-mesh for the density of states): 34 s on 16 vCPUs (AMD EPYC).", "Together these used 39 vCPU-minutes."]}}